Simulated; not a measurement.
{"formula": "Ca(SH)I", "space_group": "P6_3mc", "property": "refractive index and optical absorption", "method": {"name": "r²SCAN+rVV10 by independent particles, moved to HSE06's gap, without excitons, local fields, phonons or spin–orbit coupling", "program": "dft", "known_error": "In our tests on 54 crystals with direct gaps over 1.2 eV, it missed the refractive index measured below the gap by 3% on average, while Abbe numbers were about a quarter too high, and absorption near the edge was often only half the measured."}, "notes": ["Local fields would lower the index and the absorption most for light polarised perpendicular to its layers. In our tests on four layered semiconductors, that index less the one within the layers was 0.2 to 0.6 too high, so a large birefringence may be half the real one, and a small one many times too small or of the wrong sign. If p, d or f levels of I form a band edge, spin–orbit coupling mixes them, which can brighten a weak or forbidden transition, though not one that parity forbids, and can shrink the spread between polarisations.", "The remaining notes are on the crystal's structure and ground state.", "The gap in r²SCAN+rVV10 is typically 20 to 30% too narrow, by our tests.", "With spin–orbit coupling a gap in r²SCAN+rVV10 is usually too narrow, so it needn't be nearer the real one than the gap without."], "caution": "Some of these results are doubtful; see the notes after them.", "values": {"refractive_index_at_long_wavelengths": 1.9, "electronic_permittivity": 3.6, "refractive_index_at_589_nm": 1.95, "refractive_index_at_589_nm_by_polarisation": {"across c": 1.95, "along c": 1.94}, "birefringence_at_long_wavelengths": 0.005, "birefringence_at_589_nm": 0.01, "abbe_number": 26, "onset_of_direct_absorption_at_1_per_μm_eV": 5.29, "onset_above_band_gap_eV": 0.53, "onset_of_direct_absorption_at_10_per_μm_eV": 5.49, "direct_absorption_at_589_nm_per_μm": 0, "efficiency_of_an_ideal_solar_cell_0.5_μm_thick_by_direct_absorption_percent": 0.0}, "structure": {"cell": {"a": 4.449, "c": 12.577}, "sites": [["Ca", "2b", "1/3", "2/3", 0], ["H", "2a", 0, 0, 0.1948], ["S", "2a", 0, 0, 0.088], ["I", "2b", "1/3", "2/3", 0.3472]], "relaxed_in": "r²SCAN+rVV10", "starting_structure": "a calculated one, made by putting other elements into a structure from the Materials Project or the Crystallography Open Database and relaxing it with the learned potential PET-OMat"}, "ground_state": {"method": "r²SCAN+rVV10", "program": "dft", "energy_above_hull_meV_per_atom": 15, "magnetic_order": "none"}, "notes_on_the_results": {"notes": ["Every transition is moved up by 0.72 eV, which makes the least direct gap 5.10 eV, as in HSE06. The band gap in HSE06 is 4.76 eV, and without phonons nothing is absorbed between the two.", "The transition across r²SCAN+rVV10's least direct gap, at M, is weak: its Kane energy 2|p|²/m is 0.20 eV, as a mean over polarisations (0.00 across c and 0.61 along c). The first transition at that point whose mean Kane energy is 1 eV or more lies 0.76 eV higher.", "Some polarisation reaches 1 per μm at 5.12 eV, and at 5.33 eV all of them do, a spread of 0.20 eV. By axis, it is first reached at 5.33 eV across c and 5.12 eV along c.", "Up to 12 eV, the mean ε₂, smoothed by 0.1 eV, has peaks of 6.3 at 6.5 eV, 6.2 at 7.9 eV and 3.3 at 11.1 eV.", "Spin–orbit coupling, which is left out, narrows the least direct gap by 0.17 eV, and may move the onsets by as much.", "The onsets share the error of HSE06's gap. In our tests on crystals other than halides to which it gave 4 to 6 eV, HSE06 missed 14 measured band gaps by 0.4 eV on average, nearly always too narrow, and 28 edges of absorption by as much, either way."]}, "run_times": {"this_property": ["HSE06 single point with band energies (8 atoms, 50 k-points, bands at 4 k-points): 19 s on 16 vCPUs (AMD EPYC).", "r²SCAN+rVV10 single point with independent-particle optics (8 atoms, 147 k-points, 84 bands, k·p interpolation between the k-points): 54 s on 4 vCPUs (Intel Xeon).", "r²SCAN+rVV10 single point with independent-particle optics (8 atoms, 147 k-points, 1 k-point for the optics, 30 empty bands): 30 s on 4 vCPUs (Intel Xeon).", "Together these used 11 vCPU-minutes."]}}